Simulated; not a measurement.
{"formula": "Ca3Cr2Si3O12", "space_group": "Ia-3d", "property": "the elastic constants, and the bulk, shear and Young's moduli, in a hybrid", "method": {"name": "small strains in a hybrid, starting from the crystal as relaxed in r²SCANh", "program": "dft", "run_in": "r²SCANh", "as_run": ["The DFT code strained the relaxed crystal in r²SCANh. Its stresses aren't corrected for its coarse k-mesh, since we make no such correction for a magnetic insulator."], "in_general": "The crystal is strained slightly along each independent direction, in the hybrid that relaxed it and its own magnetic order. Each cell's atoms are relaxed on a coarse k-mesh, and r²SCAN's change of stress on a fine one corrects for that, except in a magnetic or correlated insulator, or where a strain nearly closes r²SCAN's gap. The moduli are Hill's means at 0 K. The DFT code relaxes the crystal and each strained cell's atoms, and gives the stresses. Our own scripts combine them and fit the constants."}, "notes": ["The DFT code strained the relaxed crystal in r²SCANh. Its stresses aren't corrected for its coarse k-mesh, since we make no such correction for a magnetic insulator."], "values": {"bulk_modulus_in_GPa": 166, "shear_modulus_in_GPa": 99, "Young's_modulus_in_GPa": 247}, "structure": {"cell": {"a": 11.978}, "sites": [["Ca", "24c", 0.125, 0, 0.25], ["Cr", "16a", 0, 0, 0], ["Si", "24d", 0.375, 0, 0.25], ["O", "96h", 0.0393, 0.0476, 0.6544]], "relaxed_in": "r²SCANh", "starting_structure": "a measured one from the Crystallography Open Database"}, "notes_on_the_results": {"notes": ["Elastic constants in GPa (atoms relaxed under strains of about 1%): C₁₁ = 320, C₁₂ = 88.6, C₄₄ = 88.9.", "A polycrystal, by Hill's mean: bulk modulus 166 GPa, shear modulus 98.7 GPa, Young's modulus 247 GPa, Poisson's ratio 0.25."]}, "run_times": {"this_calculation": ["r²SCANh relaxation in a fixed cell for the elastic constants, 3 runs (80 atoms, 2 k-points, spin-polarised): from 41 s (2 steps) to 69 s (5 steps) on 16 vCPUs (AMD EPYC), summing to 2.9 min."]}}